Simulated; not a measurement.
{"formula": "Mg6Ag2Ga", "space_group": "Immm", "property": "optical response and colour of a metal", "method": {"name": "r²SCAN", "program": "dft", "known_error": "In our tests on 21 metals, its reflectance near 633 nm missed the measured one by 4 percentage points in the median, but by 19 to 28 in copper, TiN and AuAl₂, and in an earlier test by 38 in VN."}, "notes": ["The spectrum is that of independent particles, without local fields or spin–orbit coupling. The free electrons' damping isn't calculated, but taken as 0.1 eV. The transitions between bands are smeared by 0.1 eV, and their lifetimes, which would smooth peaks and dips, are left out.", "A reflectance is a flat surface's at normal incidence, and the colour is that of its mirror reflection in daylight. They and ε are means over polarisations. The film is free-standing and has that mean ε, and the sunlight is AM1.5G. The sphere is far smaller than the wavelength, and a value for a range is a mean over photon energy.", "r²SCAN puts the filled d bands of Ag too high, so any transitions from them begin too low, in a true metal by some tenths of an eV.", "The lowest plasmon is taken as the first energy at which ε₁ rises through zero with an ε₂ under 2, or under 5 if that zero is sharp. The strongest peak of energy loss can lie far higher. Over 8 eV ε₁ often grazes zero, so the plasmon can be many eV wide, and another zero could have counted. Its energy hasn't been tested against measurement."], "structure": {"cell": {"a": 8.404, "b": 8.987, "c": 9.755}, "sites": [["Mg", "8l", 0, 0.2111, 0.1634], ["Mg", "8m", 0.3103, 0, 0.2512], ["Mg", "8n", 0.3152, 0.2855, 0], ["Ag", "4e", 0.1705, 0, 0], ["Ag", "4i", 0, 0, 0.3591], ["Ga", "2b", 0, 0.5, 0.5], ["Ga", "2d", 0.5, 0, 0.5]], "relaxed_in": "r²SCAN", "starting_structure": "a calculated one from the Alexandria database"}, "values": {"unscreened_plasma_energy_of_free_electrons_eV": 5.1, "least_unscreened_plasma_energy_over_polarisations_eV": 4.66, "polarisation_of_plasmon_and_onset": "along c", "lowest_plasmon_eV": 10.37, "interband_onset_eV": null, "reflectance_percent": {"450 nm": 83, "550 nm": 84, "633 nm": 83, "650 nm": 83}, "permittivity_at_633_nm": {"ε1": -28, "ε2": 18}, "interband_ε2": {"0.5 eV": 145, "0.75 eV": 97, "1 eV": 73, "1.25 eV": 48, "1.5 eV": 35, "2 eV": 16, "3 eV": 5.0, "5 eV": 1.2}, "plasmonic_quality_−ε1/ε2_at_633_nm": 1.6, "colour_CIELAB": {"L*": 93, "a*": -1, "b*": 0, "C*": 1}, "sunlight_absorbed_by_an_opaque_piece_percent": 17, "daylight_through_a_10_nm_film_percent": 20, "width_of_hyperbolic_range_eV": 0.0, "absorption_of_a_small_sphere_in_water_um2_per_um3": {"400 to 700 nm": 8.4, "700 to 1350 nm": 1.9}, "mean_interband_ε2_from_800_to_2500_nm": 74}, "ground_state": {"method": "r²SCAN", "program": "dft", "energy_above_hull_meV_per_atom": 55, "magnetic_order": "none"}, "notes_on_the_results": {"notes": ["The free electrons' plasma energy is 5.10 eV (4.7 along a, 5.1 along b and 5.6 along c). The plasmon is given for light polarised along c, where the crystal conducts best. With the transitions between bands, the lowest plasmon lies at 10.37 eV, where that polarisation's ε₁ rises through zero and ε₂, with the free electrons' part, is 0.48.", "For light polarised along c, the ε₂ of the transitions between bands is already over 1 at 0.3 eV, the lowest energy that is looked at, so no onset is given. A clear window, in which it stays under 1 just above the plasmon, is looked for only where the plasmon lies under 5 eV.", "At 633 nm, depending on the polarisation, it reflects 83% along a, 80% along b and 86% along c, a contrast of 6 points.", "The absorption of a small sphere of it in water has no strong, clear peak between 0.5 and 5 eV, but rises to 428 μm² per μm³ by 5 eV. The sphere's plasmon needs ε₁ near −3.5 and a small ε₂."]}, "run_times": {"this_property": ["r²SCAN single point with independent-particle optics (18 atoms, 192 k-points, 48-point k-mesh for the optics, 217 bands, k·p interpolation between the k-points): 53 s on 16 vCPUs (Intel Xeon)."]}}